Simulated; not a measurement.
{"formula": "TaWO5", "space_group": "C2/c", "property": "refractive index and optical absorption", "method": {"name": "r²SCAN+U by independent particles, moved to HSE06's gap, without excitons, local fields, phonons or spin–orbit coupling", "program": "dft", "known_error": "We have no test on magnets, and in our tests on 54 other crystals with direct gaps over 1.2 eV, it missed the refractive index measured below the gap by 3% on average."}, "notes": ["In a magnet one shift for all transitions is crude, and those within an ion's own shell, which colour many such crystals, are missing. If p, d or f levels of W form a band edge, spin–orbit coupling mixes them, which can brighten a weak or forbidden transition, though not one that parity forbids, and can shrink the spread between polarisations.", "Spin–orbit coupling, which is left out, may change the gap and this spectrum.", "The onsets share the error of HSE06's gap. In our one test on a magnet of a 4d or 5d metal HSE06's gap was about 2 eV wider than the measured one, and in 44 magnetic insulators of 3d metals it missed by 0.7 eV on average.", "The remaining notes are on the crystal's structure and ground state.", "The gap in r²SCAN+U may be too narrow, but a U on Mo or W can also open a gap in a crystal that is really a metal.", "The magnetic orders were compared without spin–orbit coupling, which is strong on W, and can change which is lowest.", "r²SCAN+U can choose the wrong magnetic order, or give one to a crystal that really has none.", "A U can give moments to a compound with one d electron that really has none, as it does the metal SrVO₃, and VO₂, whose ions really pair."], "caution": "Some of these results are doubtful; see the notes after them.", "structure": {"cell": {"a": 8.409, "b": 6.267, "c": 7.117, "beta": 114.77}, "sites": [["Ta", "4e", 0, 0.4714, 0.25], ["W", "4a", 0, 0, 0], ["O", "4e", 0, 0.1437, 0.25], ["O", "8f", 0.0148, 0.3158, 0.9545], ["O", "8f", 0.244, 0.0287, 0.6309]], "relaxed_in": "r²SCAN+U (U = 3 eV on W)", "starting_structure": "a calculated one from the Alexandria database"}, "values": {"refractive_index_at_long_wavelengths": 2.45, "electronic_permittivity": 6.0, "refractive_index_at_589_nm": 2.62, "refractive_index_at_589_nm_by_polarisation": {"along c": 2.38, "along b": 2.52, "perpendicular to the bc plane": 2.94}, "birefringence_at_long_wavelengths": 0.439, "birefringence_at_589_nm": 0.567, "abbe_number": null, "onset_of_direct_absorption_at_1_per_μm_eV": 2.82, "onset_above_band_gap_eV": 1.4, "onset_of_direct_absorption_at_10_per_μm_eV": 3.21, "direct_absorption_at_589_nm_per_μm": 0.88, "efficiency_of_an_ideal_solar_cell_0.5_μm_thick_by_direct_absorption_percent": 13.1}, "ground_state": {"method": "r²SCAN+U", "program": "dft", "energy_above_hull_meV_per_atom": 29, "magnetic_order": "antiferromagnetic"}, "notes_on_the_results": {"notes": ["Every transition is moved down by 0.27 eV, which makes the least direct gap 1.60 eV, as in HSE06. The band gap in HSE06 is 1.42 eV, and without phonons nothing is absorbed between the two.", "The transition across r²SCAN+U's least direct gap is weak: its Kane energy 2|p|²/m is 0.04 eV, as a mean over polarisations. That is summed over the 2 transitions within about 0.03 eV of the lowest. The first transition at that point whose mean Kane energy is 1 eV or more lies 1.72 eV higher.", "Direct absorption that is under 1 per μm, but can still matter in a thick piece, begins at the least direct gap of 1.60 eV.", "Some polarisation reaches 1 per μm at 1.81 eV, but from 2.36 to 2.58 eV none does, and only at 2.87 eV do they all.", "Up to 9 eV, the mean ε₂, smoothed, has peaks of 0.21 at 2.0 eV, 6.7 at 3.6 eV, 6.6 at 5.7 eV and 3.9 at 7.6 eV.", "Light of 589 nm lies above the direct gap, so the index there is the real part of a complex one, which we haven't tested and which can change fast with the wavelength. The mean index rises by 0.1717 from 656 to 486 nm, for an Abbe number of 9.5, which doesn't count, since the crystal absorbs at or near those wavelengths.", "Sunlight (AM1.5G) offers 32.1 mA/cm² above the band gap of 1.42 eV, of which a film 500 nm thick on a mirror, with no reflection at its front, absorbs 13.0. With only the radiative loss of a perfect absorber with that gap, a film's efficiency would be 13.1%.", "A weaker band lies below the main absorption, and the onset at 1 per μm may be either's.", "HSE06 can hold up moments and open a false gap in a compound of a 4d or 5d metal that is really a metal, as many ruthenates and molybdates are.", "The remaining notes are on the crystal's structure and ground state.", "Two compounds that might be among its lowest competing phases, W₈O₂₁ (from the Materials Project, space group Pbam, with 116 atoms in its primitive cell) and W₂₅O₇₃ (from the Materials Project, space group P2/c, with 196 atoms in its primitive cell), went uncalculated, so the energy above the hull may be too low."]}, "run_times": {"this_property": ["HSE06 single point with band energies, 2 runs (28 atoms, 24 k-points, bands at 5 k-points, spin-polarised): 3.3 to 3.5 min each on 16 vCPUs (AMD EPYC).", "PBEsol+U single point, 2 runs (28 atoms, 8 k-points, spin-polarised): 7 s each on 4 vCPUs (AMD EPYC).", "PBEsol+U search for the lowest filling of the orbitals (28 atoms, 8 k-points, spin-polarised, light settings): 58 s on 4 vCPUs (AMD EPYC).", "r²SCAN+U single point with independent-particle optics, 2 runs (28 atoms, 120 k-points, spin-polarised): 53 s (1 k-point for the optics, 79 empty bands) and 31 min (117 empty bands) on 16 vCPUs (AMD EPYC).", "Together these used 10 vCPU-hours."]}}